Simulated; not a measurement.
{"formula": "Sc8CoAl3", "space_group": "P6_3mc", "property": "relaxed structure and formation energy", "method": {"name": "r²SCAN", "program": "dft", "known_error": "On magnetic metals in our tests, it missed measured formation enthalpies by 0.08 eV per atom and volumes by 2% on average. Its competing phases and elements may have used any of our builds. Put on one zero, their energies agreed within 0.13 meV per atom in nine of ten, but about one magnetic run in fifty ended in another state."}, "notes": ["A learned potential took the relaxation's first steps, and DFT finished it. No distortion of lower symmetry was looked for, except any that an order of spins or orbitals brings, so the crystal may be unstable against one.", "The hull is built from a list of measured and predicted phases of these elements, in the same method. Most of those were relaxed by a learned potential and then loosely by DFT, which in a few left the potential's cell as it was.", "In our tests the cohesive energies of 22 transition metals missed by 0.4 eV per atom on average, and a compound carries its elements' errors in proportion.", "A label such as Sc1 counts that element's sites, in the structure's order.", "The formation energy is relative to hcp Sc (ferromagnetic in r²SCAN, unlike the real metal; the moments lower that metal by about 40 meV per Sc atom), ferromagnetic fcc Co (lower in r²SCAN than its usual form) and fcc Al.", "Our list of phases has no other structure of this formula, so none was compared.", "r²SCAN puts the magnetic metals Cr, Fe and Co too low in energy beside many of their compounds, so one that has been made can seem unstable, most of all where that element is among its competing phases. In our tests, the formation energies of CoSb, Co₂P, Zr₂Co, HfCo₂, FeGe, FeSi and Cr₃Si lay about 0.1 to 0.2 eV per atom above measured ones, but those of Pt's alloys with Cr or Fe (CrPt₃, FePt, FePt₃ and Fe₃Pt) lay about as far below."], "caution": "Some of these results are doubtful; see the notes after them.", "values": {"formation_energy_eV_per_atom": -0.345, "energy_above_hull_meV_per_atom": 0, "cohesive_energy_eV_per_atom": 4.32, "band_gap_eV": 0.0, "states_at_fermi_level_per_eV_per_atom": 0.21, "unenhanced_sommerfeld_coefficient_mJ_per_K2_per_mol_of_atoms": 0.51, "density_g_per_cm3": 3.34, "volume_Å3_per_atom": 20.68, "magnetic_order": "antiferromagnetic", "kind_of_order_is_decided_in_this_method": false, "net_moment_μB_per_formula_unit": 0.0, "dimensions_of_bonding": 3, "is_polar": true, "nearest_neighbours_Å": {"Sc–Co": 2.53, "Sc–Al": 2.82}, "neighbours": {"Sc1": "6 Al at 3.12 Å and 8 Sc (2 at 3.14, 3 at 3.25 and 3 at 3.38 Å)", "Sc2": "1 Co at 2.53 Å, 3 Al at 2.95 Å and 9 Sc (3 at 3.30, 3 at 3.31 and 3 at 3.35 Å)", "Sc3": "1 Co at 2.63 Å, 4 Al (2 at 2.82, 1 at 3.01 and 1 at 3.30 Å) and 7 Sc at 3.03 to 3.38 Å [distorted anticuboctahedron]", "Sc4": "1 Co at 2.67 Å, 4 Al (2 at 3.00 and 2 at 3.45 Å) and 8 Sc at 3.03 to 3.31 Å", "Co": "7 Sc (1 at 2.53, 3 at 2.63 and 3 at 2.67 Å)", "Al": "11 Sc at 2.82 to 3.45 Å"}, "lowest_mixture_of_other_formulas": [{"formula": "Sc3Al", "space_group": "P6_3/mmc", "share_of_atoms": 0.667, "formation_energy_eV_per_atom": -0.295, "structure_is_from": "the Materials Project"}, {"formula": "Sc2CoAl", "space_group": "P4/mmm", "share_of_atoms": 0.333, "formation_energy_eV_per_atom": -0.435, "structure_is_from": "Alexandria"}], "energy_above_that_mixture_meV_per_atom": -3}, "structure": {"cell": {"a": 9.549, "c": 6.285}, "sites": [["Sc", "2a", 0, 0, 0], ["Sc", "2b", "1/3", "2/3", 0.1101], ["Sc", "6c", 0.1765, 0.8235, 0.7724], ["Sc", "6c", 0.4717, 0.5283, 0.4894], ["Co", "2b", "1/3", "2/3", 0.7072], ["Al", "6c", 0.1631, 0.8369, 0.2493]], "relaxed_in": "r²SCAN", "before_relaxation": {"source": "a guess, made by putting other elements into another crystal's structure, and relaxing or resizing it with learned potentials", "space_group": "P6_3mc", "cell": {"a": 9.578, "c": 6.27}, "sites": [["Sc", "2a", 0, 0, 0], ["Sc", "2b", "1/3", "2/3", 0.1136], ["Sc", "6c", 0.1757, 0.8243, 0.7717], ["Sc", "6c", 0.4729, 0.5271, 0.4928], ["Co", "2b", "1/3", "2/3", 0.709], ["Al", "6c", 0.1641, 0.8359, 0.2524]]}}, "notes_on_the_results": {"notes": ["The states at the Fermi level are averaged over about 0.1 eV. Its bands overlap so little that this average may be what gives it most of them, so they and the Sommerfeld coefficient are only rough.", "The relaxed crystal is itself among the listed phases, one built by analogy with a form of Lu₈CoIn₃.", "The magnetic order is undecided, since the lowest states are too close to rank with confidence. DFT often gives a metal weak moments that the real one lacks, so this one's may not be real.", "It has no gap, as the valence and conduction bands overlap, by at least 0.14 eV."]}, "run_times": {"relaxation_and_ground_state": ["The learned potential PET-OMat, first guess at the structure, which DFT may not use (24 atoms): 10 s on 4 vCPUs (AMD EPYC).", "r²SCAN single point, 2 runs (24 atoms): 26 s (96 k-points, light settings) and 61 s (36 k-points, spin-polarised) on 4 vCPUs (AMD EPYC).", "r²SCAN single point, 7 runs (spin-polarised): from 16 s (24 atoms, 96 k-points, light settings) to 2.3 min (48 atoms, 108 k-points) on 16 vCPUs, summing to 7.8 min.", "r²SCAN relaxation (24 atoms, 96 k-points, spin-polarised, 5 steps): 53 s on 16 vCPUs (AMD EPYC).", "r²SCAN single point with band energies, 3 runs (48 atoms, 108 k-points, spin-polarised): from 3.0 min (bands at 21 k-points) to 4.3 min (bands at 66 k-points) on 16 vCPUs (AMD EPYC), summing to 11 min.", "Together these used 5.2 vCPU-hours."]}}